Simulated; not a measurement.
{"formula": "ZrTi3Pd12", "space_group": "P4/mmm", "property": "electric field gradients and quadrupole couplings", "method": {"name": "r²SCAN", "program": "our DFT code", "known_error": "In our tests on 74 crystals, 83 quadrupole couplings of various elements lay typically 10% from the measured ones, and within 25% four times in five, though small ones can be far off."}, "notes": ["The gradients are for atoms at rest. Vzz is the tensor's principal value of largest size. A coupling is the size of eQVzz/h, for the isotope's tabulated quadrupole moment Q (Stone, IAEA, INDC(NDS)-0833, 2021). A site's number counts its element's sites in the structure's order."], "caution": "Some of these results are doubtful; see the notes after them.", "values": {"sites": {"Zr": {"Vzz_1e21_V_per_m2": 0.12, "asymmetry": 0.0, "isotope": "91Zr", "quadrupole_coupling_size_MHz": 0.496, "highest_NQR_line_MHz": 0.149}, "Ti1": {"Vzz_1e21_V_per_m2": -0.07, "asymmetry": 0.0, "Vzz_axis": "along c", "isotope": "49Ti", "quadrupole_coupling_size_MHz": 0.397, "highest_NQR_line_MHz": 0.085}, "Ti2": {"Vzz_1e21_V_per_m2": 0.0}, "Pd1": {"Vzz_1e21_V_per_m2": -10.4, "asymmetry": 0.0, "isotope": "105Pd", "quadrupole_coupling_size_MHz": 166, "highest_NQR_line_MHz": 49.9}, "Pd2": {"Vzz_1e21_V_per_m2": -7.94, "asymmetry": 0.0, "isotope": "105Pd", "quadrupole_coupling_size_MHz": 127, "highest_NQR_line_MHz": 38.0}, "Pd3": {"Vzz_1e21_V_per_m2": -7.84, "asymmetry": 0.0, "isotope": "105Pd", "quadrupole_coupling_size_MHz": 125, "highest_NQR_line_MHz": 37.5}, "Pd4": {"Vzz_1e21_V_per_m2": -8.79, "asymmetry": 0.07, "isotope": "105Pd", "quadrupole_coupling_size_MHz": 140, "highest_NQR_line_MHz": 42.0}, "Pd5": {"Vzz_1e21_V_per_m2": -8.11, "asymmetry": 0.08, "isotope": "105Pd", "quadrupole_coupling_size_MHz": 129, "highest_NQR_line_MHz": 38.8}}}, "structure": {"cell": {"a": 3.924, "c": 15.645}, "sites": [["Zr", "1a", 0, 0, 0], ["Ti", "1b", 0, 0, 0.5], ["Ti", "2g", 0, 0, 0.254], ["Pd", "1c", 0.5, 0.5, 0], ["Pd", "1d", 0.5, 0.5, 0.5], ["Pd", "2h", 0.5, 0.5, 0.2533], ["Pd", "4i", 0, 0.5, 0.1301], ["Pd", "4i", 0, 0.5, 0.3765]], "relaxed_in": "r²SCAN", "starting_structure": "a calculated one from the Alexandria database"}, "ground_state": {"method": "r²SCAN", "program": "our DFT code", "energy_above_hull_meV_per_atom": 14, "magnetic_order": "none"}, "notes_on_the_results": {"notes": ["At Ti1, a coarser mesh of k-points changes the gradient by 18%.", "At Ti2, Vzz is under 0.005 in size, and is counted as zero.", "The gradient at Pd1, Pd2, Pd3, Pd4 and Pd5 is what is left of large parts that cancel. In our repeats of gradients over 0.3 × 10²¹ V/m² that passed our other checks, our DFT code's and VASP's sizes differed by over a quarter at 3 of 36 sites of Pd and 12 of 55 of Pt.", "At Zr, Pd1, Pd2, Pd3, Pd4 and Pd5, a coarser mesh of k-points may change the gradient by up to a quarter, or by 0.04 × 10²¹ V/m² where it is small."]}, "run_times": {"this_property": ["Our DFT code, r²SCAN single point with electric field gradients (16 atoms, 768 k-points): 27 s on 16 vCPUs (Intel Xeon).", "Our DFT code, r²SCAN single point with electric field gradients (16 atoms, 392 k-points): 82 s on 4 vCPUs (Intel Xeon).", "Together these used 13 vCPU-minutes."]}}